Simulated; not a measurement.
{"formula": "CsLiMgS2", "space_group": "I-4m2", "property": "spin–orbit splittings at the band edges", "method": {"name": "r²SCAN with spin–orbit coupling", "program": "dft", "known_error": "In our tests on 11 semiconductors with no atom heavier than tellurium, r²SCAN's split-off energies were typically 5% under the measured ones (in Carrier and Wei, arXiv:cond-mat/0403409), while its gaps are usually too narrow, and its spin splittings have had only one test against measurement (Sakano et al., arXiv:1205.3005)."}, "notes": ["The bands, and so the gap, were made self-consistent with spin–orbit coupling, with no atom moved.", "Coordinates of k are in the reciprocal axes of the conventional cell.", "The remaining notes are on the crystal's structure and ground state.", "The gap in r²SCAN+rVV10 is typically 20 to 30% too narrow, by our tests."], "structure": {"cell": {"a": 4.17, "c": 14.006}, "sites": [["Cs", "2a", 0, 0, 0], ["Li", "2c", 0, 0.5, 0.25], ["Mg", "2d", 0, 0.5, 0.75], ["S", "4e", 0, 0, 0.3425]], "relaxed_in": "r²SCAN+rVV10", "starting_structure": "a calculated one, made by putting other elements into a structure from the Materials Project or the Crystallography Open Database and relaxing it with the learned potential PET-OMat"}, "values": {"r²SCAN_gap_without_the_coupling_eV": 3.8, "r²SCAN_gap_with_the_coupling_eV": 3.78, "valence_top_at": "near k = (0.2, 0.2, 0)", "conduction_bottom_at": "zone-boundary point k = (0, 0, 1)", "valence_spin_splitting_meV": 25, "conduction_spin_splitting_meV": 0, "conduction_spin_splitting_coefficient_α_eV_Å": "under 0.05"}, "ground_state": {"method": "r²SCAN+rVV10", "program": "dft", "energy_above_hull_meV_per_atom": 0, "magnetic_order": "none"}, "notes_on_the_results": {"notes": ["Without the coupling, neither edge is a threefold level that lies clear of the other bands, so no split-off energy is given.", "Spins at the valence edge: the band's two branches lie 25 meV apart. The edge is a valley away from the k-points at which time reversal makes them meet, so it has no linear coefficient.", "Spins at the conduction edge: the band's two branches lie within 1 meV of each other. Near the zone-boundary point k = (0, 0, 1) they have no splitting that is linear in k, or one with a coefficient under 0.05 eV Å."]}, "run_times": {"this_property": ["r²SCAN single point, 2 runs (5 atoms): 6 s (72 k-points) and 17 s (400 k-points) on 4 vCPUs (Intel Xeon).", "r²SCAN single point with band energies, 2 runs (5 atoms, 72 k-points): 13 s (bands at 54 k-points) and 13 s (bands at 10 k-points) on 4 vCPUs (Intel Xeon).", "r²SCAN+SOC single point with band energies (5 atoms, 72 k-points, with a search for the band edges over many further k-points): 11 s on 16 vCPUs (Intel Xeon).", "Together these used 6.2 vCPU-minutes."]}}